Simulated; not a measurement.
{"formula": "HfNi", "space_group": "Cmcm", "property": "shifts of the vibrations at Γ with pressure", "method": {"name": "harmonic modes at Γ, from force constants by perturbation theory in r²SCAN, in cells with 2% less and more volume, with the shape and atoms relaxed", "program": "The DFT code, with our own scripts for the modes and their slopes", "known_error": "In our only test on a metal, Sb, the slope was nearly twice the measured one, while in 14 insulators without moments, half of 62 measured slopes, all under 10 cm⁻¹ per GPa, were met within 0.4."}, "notes": ["A Grüneisen parameter is −d ln ν/d ln V, and a slope is that times the frequency over the bulk modulus, both at zero pressure and 0 K.", "In our tests, two codes' Grüneisen parameters differed by up to 0.15 for lines above 170 cm⁻¹, and mostly by up to 0.4 for those from 90 to 150, and none under 90 was compared. For a line near 90 cm⁻¹ that pressure softens fast, they were −5.9 and −4.4.", "In our tests on 20 non-magnetic metals in r²SCAN, 1.5 times the k-points along each axis changed the highest line's Grüneisen parameter by 3% or less in 18, and by 10 and 14% in the other two.", "The k-points can move a metal's low modes far: in our tests a denser mesh raised one by half in one metal, and made a large imaginary one real in another.", "The values leave out spin–orbit coupling."], "caution": "Some of these results are doubtful; see the notes after them.", "structure": {"cell": {"a": 3.214, "b": 9.832, "c": 4.046}, "sites": [["Hf", "4c", 0, 0.1395, 0.25], ["Ni", "4c", 0, 0.4163, 0.25]], "relaxed_in": "r²SCAN", "starting_structure": "a calculated one from the Materials Project"}, "values": {"highest_mode_slope_cm-1_per_GPa": 2.7, "highest_mode_gruneisen_parameter": 1.93, "least_gruneisen_parameter_of_modes_from_50_cm-1": 1.5, "modes": [{"frequency_cm-1": 92, "symmetry": "B1g", "allowed_in": "Raman", "gruneisen_parameter": 1.6, "slope_cm-1_per_GPa": 0.9, "kinetic_energy_and_motion": "Hf 96%"}, {"frequency_cm-1": 114, "symmetry": "B3g", "allowed_in": "Raman", "gruneisen_parameter": 1.6, "slope_cm-1_per_GPa": 1.1, "kinetic_energy_and_motion": "Hf 94%"}, {"frequency_cm-1": 137, "symmetry": "Ag", "allowed_in": "Raman", "gruneisen_parameter": 1.5, "slope_cm-1_per_GPa": 1.3, "kinetic_energy_and_motion": "Hf 98%"}, {"frequency_cm-1": 165, "symmetry": "B2u", "allowed_in": "infrared", "gruneisen_parameter": 2.2, "slope_cm-1_per_GPa": 2.3, "kinetic_energy_and_motion": "Ni 75%, Hf 25%"}, {"frequency_cm-1": 182, "symmetry": "B1u", "allowed_in": "infrared", "gruneisen_parameter": 2.06, "slope_cm-1_per_GPa": 2.3, "kinetic_energy_and_motion": "Ni 75%, Hf 25%"}, {"frequency_cm-1": 182, "symmetry": "B1g", "allowed_in": "Raman", "gruneisen_parameter": 1.52, "slope_cm-1_per_GPa": 1.7, "kinetic_energy_and_motion": "Ni 96%"}, {"frequency_cm-1": 184, "symmetry": "B3u", "allowed_in": "infrared", "gruneisen_parameter": 1.71, "slope_cm-1_per_GPa": 1.9, "kinetic_energy_and_motion": "Ni 75%, Hf 25%"}, {"frequency_cm-1": 208, "symmetry": "Ag", "allowed_in": "Raman", "gruneisen_parameter": 2.0, "slope_cm-1_per_GPa": 2.6, "kinetic_energy_and_motion": "Ni 98%"}, {"frequency_cm-1": 228, "symmetry": "B3g", "allowed_in": "Raman", "gruneisen_parameter": 1.93, "slope_cm-1_per_GPa": 2.7, "kinetic_energy_and_motion": "Ni 94%"}], "bulk_modulus_GPa": 161, "percent_change_of_axes_for_1_percent_of_volume": {"a": 0.41, "b": 0.32, "c": 0.28}}, "ground_state": {"method": "r²SCAN", "program": "dft", "energy_above_hull_meV_per_atom": 0, "magnetic_order": "none"}, "notes_on_the_results": {"notes": ["If it's really a metal, free electrons largely hide the infrared lines.", "A separate calculation of its harmonic spectrum, by frozen waves, found no imaginary mode at its own wavevectors."]}, "run_times": {"this_property": ["r²SCAN relaxation in a fixed cell, 6 runs (4 atoms, 3,300 k-points): from 13 s (1 step) to 23 s (4 steps) on 16 vCPUs (AMD EPYC), summing to 1.8 min.", "r²SCAN DFPT Γ-point phonons with their ground state, 3 runs (4 atoms, 3,300 k-points): 11 to 12 min each on 16 vCPUs (AMD EPYC), summing to 35 min.", "Together these used 9.8 vCPU-hours."]}}